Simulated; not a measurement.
{"formula": "LiInRh4O8", "space_group": "F-43m", "property": "band gap", "method": {"name": "HSE06, without phonons or spin–orbit coupling, but for the values that name the coupling", "program": "dft"}, "structure": {"cell": {"a": 8.648}, "sites": [["Li", "4a", 0, 0, 0], ["In", "4c", 0.25, 0.25, 0.25], ["Rh", "16e", 0.6272, 0.6272, 0.6272], ["O", "16e", 0.3885, 0.3885, 0.3885], ["O", "16e", 0.8615, 0.8615, 0.8615]], "relaxed_in": "r²SCAN", "starting_structure": "a calculated one from the Materials Cloud three-dimensional crystals database, as copied in the data set Massive Atomic Diversity"}, "values": {"band_gap_eV": 2.35, "gap_type": "direct", "valence_top_at": "X", "conduction_bottom_at": "X", "least_direct_gap_eV": 2.35, "band_gap_with_spin_orbit_eV": 2.35}, "ground_state": {"method": "r²SCAN", "program": "dft", "energy_above_hull_meV_per_atom": 5, "band_gap_eV": 0.94, "magnetic_order": "none"}, "notes_on_the_results": {"notes": ["Spin–orbit coupling doesn't change the gap in r²SCAN on this structure, and so is taken not to change HSE06's."], "on_the_method": {"known_error": "In our tests on 13 compounds of Ru, Rh or Os without moments, to which it gave under 2.3 eV, HSE06's gap was always wider than the measured one, by 0.35 eV on average."}}, "run_times": {"this_property": ["HSE06 single point with band energies (14 atoms, 5×5×5 k-mesh, bands at 3 k-points): 57 s on 16 vCPUs (AMD EPYC).", "r²SCAN+SOC single point with band energies (14 atoms, 5×5×5 k-mesh, with a search for the band edges over many further k-points): 20 s on 16 vCPUs (AMD EPYC).", "Together these used 21 vCPU-minutes.", "Of these, the runs added for a study of the band edges with spin–orbit coupling (methods run: r²SCAN+SOC) used 5.3 vCPU-minutes.", "A calculation may also rest on runs that weren't added for it."]}}